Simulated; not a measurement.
{"formula": "SrLa3MgAlO8", "space_group": "Amm2", "property": "quasiparticle band gap", "method": {"name": "G₀W₀ from r²SCAN with the DFT code's correction for the incomplete basis and the self-energy's off-diagonal terms, without phonons or spin–orbit coupling, but for the values that name the coupling", "program": "The DFT code, with the basis correction and the off-diagonal terms from", "known_error": "In our tests on 3 compounds of La or Th, G₀W₀ from r²SCAN with the basis correction and the off-diagonal terms missed 3 measured band gaps by 0.4 eV on average (by 7% in the median) and by 0.6 at worst, and was always too wide. Spin–orbit coupling was included in those tests."}, "notes": ["For the gap with spin–orbit coupling, each band edge is moved as the coupling moves it in r²SCAN.", "Excitons absorb light below this gap: by some tens of meV in a covalent semiconductor, by up to several tenths of an eV in an oxide, and by 1 to 4 eV where molecular ions or separate groups, such as NO₂⁻ or VO₄³⁻, hold them.", "Coordinates of k are in the reciprocal axes of the conventional cell."], "structure": {"cell": {"a": 5.396, "b": 5.415, "c": 12.601}, "sites": [["Sr", "2a", 0, 0, 0], ["La", "2a", 0, 0, 0.2799], ["La", "2b", 0.5, 0, 0.5041], ["La", "2b", 0.5, 0, 0.7825], ["Mg", "2b", 0.5, 0, 0.1374], ["Al", "2a", 0, 0, 0.6434], ["O", "2a", 0, 0, 0.4734], ["O", "2a", 0, 0, 0.8037], ["O", "2b", 0.5, 0, 0.3171], ["O", "2b", 0.5, 0, 0.968], ["O", "8f", 0.2435, 0.2397, 0.6443]], "relaxed_in": "r²SCAN", "starting_structure": "a calculated one from the Materials Project"}, "values": {"band_gap_eV": 4.76, "gap_type": "indirect", "valence_top_at": "near k = (0.22, 0.17, 0)", "conduction_bottom_at": "zone-boundary point k = (0, 0, 1)", "least_direct_gap_eV": 4.87, "least_direct_gap_at": "zone-boundary point k = (0, 0, 1)", "numerical_error_eV": 0.26, "quasiparticle_weight_at_valence_top": 0.78, "quasiparticle_weight_at_conduction_bottom": 0.83, "gap_between_the_same_states_in_r²SCAN_eV": 3.2, "gap_between_the_same_states_with_bare_exchange_eV": 13.0, "band_gap_with_spin_orbit_eV": 4.75, "least_direct_gap_with_spin_orbit_eV": 4.87}, "ground_state": {"method": "r²SCAN", "program": "dft", "energy_above_hull_meV_per_atom": 5, "band_gap_eV": 3.2, "magnetic_order": "none"}, "notes_on_the_results": {"notes": ["On 48 k-points, with the screening and the empty bands cut off at 100 eV, G₀W₀'s gap is an unconverged 4.35 eV between the two states that form the edges with the basis correction, but before the bands mix. Extrapolating the mesh, from 27 and 48 points, changes that by 0.00 eV. The DFT code's own correction for the incomplete basis, taken from two further runs on that finer mesh, one without it and one with it and with the program's own choice of bands and screening cutoff, changes it by +0.54 eV. The self-energy's off-diagonal terms, which let the bands mix, are from one more run on that mesh, with more bands, and change the gap by −0.13 eV. An edge lies between the mesh's points, where the correction is interpolated. The numerical error is about ±0.26 eV, mostly from the basis. The basis's share of that error isn't measured for this crystal, but is taken as 40% of the correction, and at least 0.25 eV. That of the mixing is taken as 1% of the gap.", "r²SCAN can mix the empty f levels of La with the d levels, which the off-diagonal terms can undo.", "The weights Z, the gaps between the same states and any remark on the bands' order are for the states before they mix.", "The compact f levels of La converge very slowly with the basis in GW, so where they form a band edge, the gap rests on the DFT code's correction for that basis, and may be off by a few tenths of an eV.", "Spin–orbit coupling changes r²SCAN's gap by under 0.02 eV.", "The quasiparticle equation is linearised, but for the off-diagonal terms' effect, which is the difference between its roots with and without them. The weights Z are from the runs without the basis correction.", "The DFT code gives the quasiparticle levels and their correction for the basis, and our own scripts extrapolate them in k-points and interpolate them onto a denser mesh of k-points."]}, "run_times": {"this_property": ["G₀W₀@r²SCAN quasiparticle energies with their ground state (14 atoms, 3×3×3 k-mesh, 470 bands, 100 eV screening cutoff): 65 s on 4 vCPUs (Intel Xeon).", "G₀W₀@r²SCAN quasiparticle energies with their ground state (14 atoms, 48 k-points, 470 bands, 100 eV screening cutoff): 65 s on 16 vCPUs (Intel Xeon).", "r²SCAN single point with band energies, 2 runs (14 atoms, 75 k-points): 10 s (bands at 2 k-points) and 11 s (bands at 17 k-points) on 4 vCPUs (Intel Xeon).", "G₀W₀@r²SCAN quasiparticle energies without the basis correction, with their ground state (14 atoms, 48 k-points, 470 bands, 100 eV screening cutoff): 5.5 min on 4 vCPUs (Intel Xeon).", "G₀W₀@r²SCAN quasiparticle energies with the basis correction, with their ground state (14 atoms, 48 k-points, 336 bands, 100 eV screening cutoff): 7.9 min on 4 vCPUs (Intel Xeon).", "G₀W₀@r²SCAN quasiparticle energies with the basis correction and off-diagonal terms, with their ground state (14 atoms, 48 k-points, 437 bands, 100 eV screening cutoff): 10 min on 4 vCPUs (Intel Xeon).", "r²SCAN+SOC single point with band energies (14 atoms, 75 k-points, with a search for the band edges over many further k-points): 25 s on 16 vCPUs (Intel Xeon).", "Together these used 2.1 vCPU-hours."]}}